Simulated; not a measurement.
{"formula": "MoIr3", "space_group": "P6_3/mmc", "property": "relaxed structure and formation energy", "method": {"name": "r²SCAN", "program": "dft", "known_error": "On alloys and other crystals with few anions or none in our tests, it missed measured formation enthalpies by 0.05 eV per atom and volumes by 1.5% on average."}, "notes": ["A learned potential took the relaxation's first steps, and DFT finished it. No distortion of lower symmetry was looked for, except any that an order of spins or orbitals brings, so the crystal may be unstable against one.", "The values with spin–orbit coupling rest on a further run, with no atom moved. All the others leave it out.", "The hull is built from a list of measured and predicted phases of these elements, in the same method. Most of those were relaxed by a learned potential and then loosely by DFT, which in a few left the potential's cell as it was.", "In our tests the cohesive energies of 22 transition metals missed by 0.4 eV per atom on average, and a compound carries its elements' errors in proportion.", "The states at the Fermi level are averaged over about 0.1 eV.", "The formation energy is relative to bcc Mo and fcc Ir."], "values": {"formation_energy_eV_per_atom": -0.36, "energy_above_hull_meV_per_atom": 0, "cohesive_energy_eV_per_atom": 7.11, "band_gap_eV": 0.0, "states_at_fermi_level_per_eV_per_atom": 0.53, "unenhanced_sommerfeld_coefficient_mJ_per_K2_per_mol_of_atoms": 1.26, "density_g_per_cm3": 19.42, "volume_Å3_per_atom": 14.38, "magnetic_order": "none", "formation_energy_with_spin_orbit_eV_per_atom": -0.353, "band_gap_with_spin_orbit_eV": 0.0, "states_at_fermi_level_with_spin_orbit_per_eV_per_atom": 0.53, "dimensions_of_bonding": 3, "is_polar": false, "nearest_neighbours_Å": {"Ir–Ir": 2.71, "Mo–Ir": 2.71}, "neighbours": {"Mo": "12 Ir (6 at 2.71 and 6 at 2.75 Å) [anticuboctahedron]", "Ir": "8 Ir (4 at 2.71, 2 at 2.75 and 2 at 2.76 Å) and 4 Mo (2 at 2.71 and 2 at 2.75 Å) [anticuboctahedron]"}, "shortest_distances_of_other_pairs_Å": {"Mo–Mo": 3.86}, "lowest_mixture_of_other_formulas": [{"formula": "MoIr5", "space_group": "Cmmm", "share_of_atoms": 0.5, "formation_energy_eV_per_atom": -0.223, "structure_is_from": "Alexandria"}, {"formula": "MoIr2", "space_group": "Pnma", "share_of_atoms": 0.5, "formation_energy_eV_per_atom": -0.361, "structure_is_from": "Alexandria"}], "energy_above_that_mixture_meV_per_atom": -68}, "measured": ["Measured at an unlisted temperature: a = 5.487 Å and c = 4.385 Å (Giessen et al., Journal of the Less-Common Metals 10, 147, 1966; COD 1523680). The relaxed volume is 0.6% larger. In the measured cell, the relaxed fractional coordinates put every atom within 0.01 Å of its measured place.", "Measured: volume 14.29 Å³/atom (diffraction)."], "structure": {"cell": {"a": 5.502, "c": 4.387}, "sites": [["Mo", "2c", "1/3", "2/3", 0.25], ["Ir", "6h", 0.8336, 0.6672, 0.25]], "relaxed_in": "r²SCAN", "before_relaxation": {"source": "a measured one from the Crystallography Open Database", "space_group": "P6_3/mmc", "cell": {"a": 5.487, "c": 4.385}, "sites": [["Mo", "2c", "1/3", "2/3", 0.25], ["Ir", "6h", 0.833, 0.666, 0.25]]}}, "notes_on_the_results": {"notes": ["Learned potentials relaxed some other structures of this formula and put them higher, and DFT didn't calculate them. The nearest is in space group Pm-3m, and is estimated to lie about 70 meV per atom higher.", "The relaxed crystal is itself among the listed phases, one from the Materials Project, and the Materials Project or the COD lists a sample in its space group.", "No lower state came from starting with parallel or opposed spins."]}, "run_times": {"relaxation_and_ground_state": ["r²SCAN single point, 8 runs (8 atoms): from 6 s (392 k-points, light settings) to 75 s (392 k-points, spin-polarised, light settings) on 4 vCPUs (Intel Xeon), summing to 3.6 min.", "r²SCAN single point, 4 runs (16 atoms, spin-polarised, light settings): from 13 s (196 k-points) to 45 s (192 k-points) on 16 vCPUs (Intel Xeon), summing to 1.8 min.", "r²SCAN relaxation (8 atoms, 441 k-points, 5 steps): 65 s on 4 vCPUs (Intel Xeon).", "r²SCAN single point with band energies (8 atoms, 441 k-points, bands at 166 k-points): 28 s on 4 vCPUs (Intel Xeon).", "r²SCAN single point with density of states (8 atoms, 189 k-points, 1,512-point k-mesh for the density of states): 16 s on 4 vCPUs (Intel Xeon).", "r²SCAN+SOC single point with density of states (8 atoms, 189 k-points, 1,512-point k-mesh for the density of states): 41 s on 16 vCPUs (Intel Xeon).", "Together these used 62 vCPU-minutes."]}}